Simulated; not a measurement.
{"formula": "TaMoCo6", "space_group": "P-6m2", "property": "magnetic moments under pressure", "method": {"name": "r²SCAN, from cells of slightly less and more volume with the shape and atoms relaxed, at 0 K", "program": "dft", "known_error": "In our tests of r²SCAN on three strongly magnetic metals, the net moment's fall with pressure was within 12% of the measured one in two of them, but three times too small in YFe₂, and in 29 crystals whose d ln m/d ln V was 1 or more, another meta-GGA found no magnetic order in half, and typically differed by a factor of two in the rest."}, "notes": ["The values leave out spin–orbit coupling.", "The remaining notes are on the crystal's structure and ground state.", "r²SCAN puts the magnetic metals Cr, Fe and Co too low in energy beside many of their compounds, so one that has been made can seem unstable, most of all where that element is among its competing phases.", "A non-collinear magnetic order, of which none was calculated, may be lower.", "r²SCAN can give a metal moments that are too large, or that the real one lacks, and can choose the wrong order."], "caution": "The crystal's structure or ground state is in some doubt; see the notes after the results.", "structure": {"cell": {"a": 5.104, "c": 4.172}, "sites": [["Ta", "1a", 0, 0, 0], ["Mo", "1d", "1/3", "2/3", 0.5], ["Co", "3j", 0.5037, 0.4963, 0], ["Co", "3k", 0.8259, 0.1741, 0.5]], "relaxed_in": "r²SCAN", "starting_structure": "a calculated one from the Materials Project"}, "values": {"log_moment_slope_with_log_volume": 2.65, "hydrostatic_bulk_modulus_GPa": 220}, "ground_state": {"method": "r²SCAN", "program": "dft", "energy_above_hull_meV_per_atom": 73, "magnetic_order": "antiferromagnetic"}, "notes_on_the_results": {"notes": ["With 2% less and more volume (steps of 0.02 in ln V), and the shape and atoms relaxed, in the same magnetic order, the pressure changes by +4.59 and −4.19 GPa, which is a bulk modulus of 220 GPa. Each 1% of volume changes a by 0.32% and c by 0.35%.", "The integral of the spin density's size, which is 1.04 μB per atom, changes by −5.45% when squeezed and by +5.15% when stretched, so d ln m/d ln V is 2.65.", "The remaining notes are on the crystal's structure and ground state.", "Learned potentials relaxed some other structures of this formula and put them higher, and DFT didn't calculate them, so one may still be lower.", "In its magnetic order, a distortion shifts atoms by up to 0.04 Å, which is averaged out in the structure that is given."]}, "run_times": {"this_property": ["r²SCAN relaxation in a fixed cell, 8 runs (16 atoms, 448 k-points, spin-polarised): from 63 s (2 steps) to 2.9 min (5 steps) on 16 vCPUs (AMD EPYC), summing to 12 min."]}}